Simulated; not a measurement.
{"formula": "Y2Pd3ZnAl4", "space_group": "P-4m2", "property": "relaxed structure and formation energy", "method": {"name": "r²SCAN", "program": "dft", "known_error": "On alloys and other crystals with few anions or none in our tests, it missed measured formation enthalpies by 0.05 eV per atom and volumes by 1.5% on average. Its competing phases and elements may have used any of our builds. Put on one zero, their energies agreed within 0.13 meV per atom in nine of ten, but about one magnetic run in fifty ended in another state."}, "notes": ["A learned potential took the relaxation's first steps, and DFT finished it. No distortion of lower symmetry was looked for, except any that an order of spins or orbitals brings, so the crystal may be unstable against one.", "The hull is built from a list of measured and predicted phases of these elements, in the same method. Most of those were relaxed by a learned potential and then loosely by DFT, which in a few left the potential's cell as it was.", "In our tests the cohesive energies of 22 transition metals missed by 0.4 eV per atom on average, and a compound carries its elements' errors in proportion.", "The states at the Fermi level are averaged over about 0.1 eV.", "A label such as Pd1 counts that element's sites, in the structure's order.", "Our list of phases has no other structure of this formula, so none was compared."], "structure": {"cell": {"a": 4.179, "c": 10.547}, "sites": [["Y", "2g", 0, 0.5, 0.249], ["Pd", "1a", 0, 0, 0], ["Pd", "2g", 0, 0.5, 0.633], ["Zn", "1b", 0.5, 0.5, 0], ["Al", "1c", 0.5, 0.5, 0.5], ["Al", "1d", 0, 0, 0.5], ["Al", "2g", 0, 0.5, 0.8656]], "relaxed_in": "r²SCAN", "before_relaxation": {"source": "a calculated one from the Alexandria database", "space_group": "P-4m2", "cell": {"a": 4.18, "c": 10.717}, "sites": [["Y", "2g", 0, 0.5, 0.251], ["Pd", "1a", 0, 0, 0], ["Pd", "2g", 0, 0.5, 0.6344], ["Zn", "1b", 0.5, 0.5, 0], ["Al", "1c", 0.5, 0.5, 0.5], ["Al", "1d", 0, 0, 0.5], ["Al", "2g", 0, 0.5, 0.8654]]}}, "values": {"formation_energy_eV_per_atom": -0.786, "energy_above_hull_meV_per_atom": 58, "cohesive_energy_eV_per_atom": 4.42, "band_gap_eV": 0.0, "states_at_fermi_level_per_eV_per_atom": 0.62, "unenhanced_sommerfeld_coefficient_mJ_per_K2_per_mol_of_atoms": 1.45, "density_g_per_cm3": 6.04, "volume_Å3_per_atom": 18.42, "magnetic_order": "none", "dimensions_of_bonding": 3, "is_polar": false, "nearest_neighbours_Å": {"Pd–Al": 2.45, "Zn–Al": 2.52, "Y–Al": 3.19}, "neighbours": {"Y": "8 Al (4 at 3.19 and 4 at 3.37 Å), 6 Pd (4 at 3.21 and 2 at 3.36 Å) and 2 Zn at 3.36 Å", "Pd1": "4 Al at 2.52 Å, 4 Zn at 2.95 Å and 4 Y at 3.36 Å [distorted cuboctahedron]", "Pd2": "5 Al (1 at 2.45 and 4 at 2.52 Å) and 4 Y at 3.21 Å", "Zn": "4 Al at 2.52 Å, 4 Pd at 2.95 Å and 4 Y at 3.36 Å [distorted cuboctahedron]", "Al1 and Al2": "4 Pd at 2.52 Å, 4 Al at 2.95 Å and 4 Y at 3.37 Å [distorted cuboctahedron]", "Al3": "3 Pd (1 at 2.45 and 2 at 2.52 Å), 2 Zn at 2.52 Å and 4 Y at 3.19 Å"}, "lowest_mixture_of_other_formulas": [{"formula": "YPd2Al3", "space_group": "P6/mmm", "share_of_atoms": 0.8, "formation_energy_eV_per_atom": -0.902, "structure_is_by_analogy": true}, {"formula": "YZn2", "space_group": "Imma", "share_of_atoms": 0.1, "formation_energy_eV_per_atom": -0.453, "structure_is_by_analogy": true}, {"formula": "YPdZn", "space_group": "Pnma", "share_of_atoms": 0.1, "formation_energy_eV_per_atom": -0.771, "structure_is_from": "the Materials Project"}], "energy_above_that_mixture_meV_per_atom": 58}, "notes_on_the_results": {"notes": ["The formation energy is relative to hcp Y (ferromagnetic in r²SCAN, unlike the real metal; the moments lower that metal by about 40 meV per Y atom), fcc Pd (ferromagnetic in r²SCAN, unlike the real metal; the moments lower that metal by about 10 meV per Pd atom), hcp Zn and fcc Al.", "No lower state came from starting with parallel or opposed spins."]}, "run_times": {"relaxation_and_ground_state": ["The learned potential PET-MAD, first guess at the structure, which DFT may not use (10 atoms): 14 s on 4 vCPUs (AMD EPYC).", "r²SCAN single point, 8 runs (10 atoms): from 10 s (196 k-points, light settings) to 30 s (196 k-points, spin-polarised, light settings) on 4 vCPUs (AMD EPYC), summing to 2.4 min.", "r²SCAN single point, 4 runs (20 atoms, spin-polarised, light settings): from 16 s (98 k-points) to 18 s (108 k-points) on 16 vCPUs (AMD EPYC), summing to 68 s.", "r²SCAN relaxation (10 atoms, 196 k-points, 6 steps): 27 s on 4 vCPUs (AMD EPYC).", "r²SCAN single point with band energies (10 atoms, 256 k-points, bands at 126 k-points): 12 s on 16 vCPUs (AMD EPYC).", "Together these used 34 vCPU-minutes."]}}